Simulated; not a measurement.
{"material": "amorphous La₂Hf₂O₇", "defect": "Ce in place of Hf", "method": "These results are calculated by density functional theory, in the hybrid HSE06 unless a key names another functional. The film is modelled by 6 periodic cells, with no surface, which were chosen from 8 for a low energy and a wide gap. First the learned potential PET-MAD-S 1.6 quenched them from the melt at about 80 K/ps, with springs to keep hot anions from pairing. r²SCAN then aged each by keeping whichever of over 100 local disturbances lowered it, and r²SCAN+rVV10 relaxed it to zero stress. Plain r²SCAN then relaxed its atoms once more. Each site is a random Hf atom of a cell. The film only relaxes about the defect, and isn't melted or annealed with it, so an impurity that was there during growth may be bonded otherwise. Our plane-wave PAW DFT code relaxed each charge at fixed volume and spin, first in r²SCAN (500 eV) from distorted starts and from the neighbouring charges' structures, and then in HSE06 (450 eV) from the best of those, at Γ. Spin–orbit coupling and zero-point motion are left out. Charged cells have Kumagai and Oba's correction, and vertical levels that of Gake et al., both in our own code, with the film's dielectric constants from perturbation theory in r²SCAN, at Γ in one to three of its cells.", "known_error": "In our tests, mostly on vacancies, H and main-group guests in oxides and nitrides, a site's thermodynamic level in HSE06 moved by 0.05 eV in VASP at the same structures (root mean square), by 0.2 in a cell four times as large, and by 0.2 with 60% more starts, which moved a mean of six sites by 0.1. Most hardly moved, and a few by 1 eV or more. Those starts moved HSE06's vertical levels by 0.4 eV, and formation energies in both HSE06 and r²SCAN by 0.2, apart from two sites in Si₃N₄. Where we compared them, HSE06's gaps of such cells lay from about 1.5 eV under measured ones (SiO₂ and AlN) to about 1 over (Nb₂O₅), so whether a level near an edge is in a real film's gap isn't settled.", "check_against_measurements": "In HSE06, eleven vertical levels in amorphous oxides were 0.9 eV from measured absorption, photoemission and detrapping energies (root mean square), which misses our bar of 0.6, though an absorption also has the attraction that these leave out. The error in a change was 1.2 eV, against 2.1 for predicting none. HSE06's thermodynamic levels in two silicate glasses failed against redox potentials in melts: under 80% of pairs were in order, and changes were worse than predicting none. A melt compensates each charge and these cells don't, and the errors follow the defect's charge, by about 1 eV for each unit.", "definitions": "A level is the Fermi level at which two relaxed charges are equal in energy, whatever barrier lies between them. A vertical level keeps the atoms of its first charge, and has no attraction between electron and hole. Each method's edges are its own highest filled and lowest empty levels of the same cell with nothing added. They can be tail states, and they and the film's own traps can lie on the miscoordinated atoms that a fast quench leaves. U is the level at which a charge gains an electron less that at which it loses one. It is given only at sites where every carrier is on or beside the defect, and the spin on the Ce changes in both steps with no bond between anions made or broken, so its mean needn't be the difference of the mean levels. A carrier counts as spread if under about half of it lies in a sphere of 15 atoms' volume. So small a cell can't hold a shallow, hydrogen-like state. A state with no unpaired electron is spin-restricted. Each method has its own state of each charge, which is the lowest that it found, except that one with a spread carrier has to be 0.7 eV lower to count, and one with a carrier trapped elsewhere 0.5 eV. Charges that weren't tried can be lower, as the film itself can trap further carriers. A bond is any contact within 0.45 Å of the covalent radii's sum that no third atom bridges at over 80°. Formation energies have the Fermi level at the method's own valence edge, and exchange atoms with fcc Ce and hcp Hf. They leave out what the glass itself gained, where undoing the defect shows a gain. If the Ce held all the change, its formal valence would be the charge plus 4. An atom's spin or share is that in its Voronoi cell.", "charges_tried": ["+1", "0", "−1"], "site": "5 of 6", "place_angstrom": [5.61, 8.45, 5.95], "bonds_of_the_Hf_that_was_there_in_r2scan": "O at 1.99, O at 2.06, O at 2.06, O at 2.06, O at 2.15, O at 2.27 Å", "the_host_cells_atoms_by_number_of_bonds_in_r2scan": {"Hf": {"5": 2, "6": 14, "7": 4}, "La": {"5": 2, "6": 7, "7": 5, "8": 5, "9": 1}, "O": {"3": 24, "4": 44, "5": 2}}, "structure_before_relaxing_made_from_the_r2scan_host": {"lattice_angstrom": [[11.899, -0.365, -0.231], [-0.368, 11.691, 0.046], [-0.236, 0.042, 11.936]], "positions_angstrom": {"Hf1": [4.36, 4.83, 10.42], "Hf2": [-0.36, 4.42, 7.81], "Hf3": [10.73, 1.44, 4.86], "Hf4": [8.72, 1.17, 11.61], "Hf5": [6.65, 6.74, 0.29], "Hf6": [11.74, 10.72, 6.38], "Hf7": [5.4, 2.03, 7.09], "Hf8": [2.79, 7.73, 11.57], "Hf9": [6.0, 10.25, 0.56], "Hf10": [6.5, 5.55, 7.18], "Hf11": [2.76, 11.02, 0.64], "Hf12": [8.7, 8.66, 7.18], "Hf13": [7.12, 3.21, 9.58], "Hf14": [0.74, 11.74, 2.92], "Hf15": [0.23, 8.79, 0.29], "Hf16": [10.09, 6.16, 1.78], "Hf17": [4.62, 1.49, 10.52], "Hf18": [5.5, 7.94, 9.35], "Hf19": [1.85, 5.92, 2.36], "La20": [-0.14, 8.06, 8.84], "La21": [0.71, 4.79, 11.11], "La22": [3.4, 2.8, 1.83], "La23": [7.31, 3.71, 1.19], "La24": [11.99, 7.3, 4.8], "La25": [2.93, 6.33, 7.58], "La26": [9.12, 5.72, 10.31], "La27": [10.98, 2.93, 1.85], "La28": [7.02, 1.03, 3.57], "La29": [3.44, -0.05, 5.24], "La30": [1.87, 1.81, 8.21], "La31": [3.19, 10.28, 8.99], "La32": [7.8, 8.74, 3.3], "La33": [9.36, 0.71, 7.9], "La34": [5.45, 5.25, 4.05], "La35": [9.36, 4.45, 4.96], "La36": [8.66, 9.44, 10.55], "La37": [0.07, 0.48, 10.92], "La38": [1.88, 3.38, 5.0], "La39": [3.7, 8.69, 3.12], "O40": [1.29, 7.78, 7.06], "O41": [9.64, 0.12, 10.1], "O42": [6.62, 1.69, 10.95], "O43": [0.68, 1.42, 6.04], "O44": [7.0, 8.5, 1.05], "O45": [8.78, 3.09, 10.68], "O46": [7.85, 4.75, 8.45], "O47": [10.32, 2.72, 6.73], "O48": [5.09, 5.92, 8.73], "O49": [0.65, 10.6, 4.66], "O50": [2.71, 0.61, 10.42], "O51": [10.71, 8.88, 6.57], "O52": [8.85, 2.06, 4.51], "O53": [3.42, 2.11, 6.47], "O54": [6.28, 10.62, 2.55], "O55": [11.52, 3.2, 4.21], "O56": [5.49, 9.63, 10.47], "O57": [7.5, 9.18, 5.56], "O58": [4.84, 6.54, 6.11], "O59": [4.14, 9.15, 0.79], "O60": [2.59, 5.08, 9.62], "O61": [9.22, 4.46, 2.61], "O62": [2.23, 7.07, 4.05], "O63": [4.69, 6.82, 11.15], "O64": [7.81, 10.96, 0.09], "O65": [1.83, 11.06, 7.26], "O66": [4.22, 9.64, 5.16], "O67": [-0.05, 6.1, 2.98], "O68": [11.06, 9.44, 10.42], "O69": [7.27, 1.94, 8.03], "O70": [8.5, 1.77, 1.54], "O71": [8.41, 5.88, 0.6], "O72": [2.38, 1.5, 3.67], "O73": [8.27, 10.13, 8.27], "O74": [9.85, 11.44, 5.93], "O75": [7.48, 5.72, 5.44], "O76": [6.91, 7.59, 7.59], "O77": [1.32, 3.99, 1.63], "O78": [6.42, 4.71, 10.98], "O79": [11.2, 5.35, 9.08], "O80": [2.66, 5.85, 12.44], "O81": [10.92, 1.37, 0.15], "O82": [5.02, 3.19, 9.2], "O83": [7.24, 7.44, 10.39], "O84": [5.66, 3.89, 6.37], "O85": [4.77, 9.0, 7.75], "O86": [11.01, 5.53, 6.2], "O87": [10.32, 7.76, 0.46], "O88": [5.79, 7.75, 3.93], "O89": [1.85, 9.72, 11.23], "O90": [11.32, 0.68, 3.07], "O91": [0.34, 10.52, 1.32], "O92": [1.78, 7.91, 1.48], "O93": [3.21, 4.65, 3.4], "O94": [5.77, 2.87, 2.82], "O95": [1.49, 4.3, 7.12], "O96": [9.46, 7.66, 8.78], "O97": [2.02, 0.97, 1.05], "O98": [0.25, 3.07, 9.37], "O99": [-0.05, 0.22, 8.43], "O100": [5.94, 5.64, 1.81], "O101": [0.79, 7.34, 10.96], "O102": [4.95, 0.15, 0.26], "O103": [3.96, 3.14, 11.55], "O104": [9.7, 7.32, 3.42], "O105": [10.92, 4.94, 0.22], "O106": [3.21, 7.97, 9.54], "O107": [2.75, 10.79, 2.68], "O108": [4.66, 0.71, 8.61], "O109": [5.71, 0.85, 5.55], "Ce110": [5.61, 8.45, 5.95]}}, "gap_in_hse06_ev": 5.45, "gap_in_r2scan_ev": 4.37, "levels": [{"charges": "+1/0", "above_valence_edge_in_hse06_ev": 0.47, "below_conduction_edge_in_hse06_ev": 4.98, "above_valence_edge_in_r2scan_ev": 0.08, "notes_on_hse06": ["Here the spin changes on the atoms beside the Ce, and hardly on the Ce itself."]}, {"charges": "0/−1", "above_valence_edge_in_hse06_ev": 3.51, "below_conduction_edge_in_hse06_ev": 1.94, "above_valence_edge_in_r2scan_ev": 3.06}], "vertical_levels": [{"from_charge": "+1", "to_charge": "0", "above_valence_edge_in_hse06_ev": 2.18, "below_conduction_edge_in_hse06_ev": 3.27}, {"from_charge": "0", "to_charge": "−1", "above_valence_edge_in_hse06_ev": 4.78, "below_conduction_edge_in_hse06_ev": 0.67}, {"from_charge": "−1", "to_charge": "0", "above_valence_edge_in_hse06_ev": 2.08, "below_conduction_edge_in_hse06_ev": 3.37}], "states_in_hse06": [{"charge": "+1", "unpaired_electrons": 1, "carriers": "on or beside the defect", "lowest_of_the_charges_tried_at_fermi_levels": "below 0.47 eV", "formation_energy_in_r2scan_ev": 0.98, "correction_included_in_hse06_ev": 0.06, "bonds_of_the_added_Ce": "O at 2.07, O at 2.16, O at 2.21, O at 2.22, O at 2.30, O at 2.35 Å", "atoms_with_most_spin": [{"atom": "O85", "spin": 0.46, "from_the_added_atom_angstrom": 2.3, "bonds": "Hf at 2.10, Ce at 2.30, La at 2.42, La at 2.84 Å"}, {"atom": "O106", "spin": 0.46, "from_the_added_atom_angstrom": 4.3, "bonds": "Hf at 2.23, Hf at 2.37, La at 2.43, La at 2.52 Å"}], "other_minima": [{"uncorrected_energy_over_this_in_hse06_ev": -0.25, "unpaired_electrons": 1, "carriers": "some trapped elsewhere in the film"}, {"uncorrected_energy_over_this_in_hse06_ev": 0.47, "unpaired_electrons": 1}], "unpaired_electrons_tried_in_either_method": [1], "starts": {"HSE06": 3, "r²SCAN": 10}, "largest_force_ev_per_angstrom": 0.038, "relaxed_positions_of_atoms_that_moved_over_0.15_angstrom": {"O40": [1.24, 7.64, 7.04], "O57": [7.67, 9.11, 5.5], "O85": [4.4, 8.69, 7.87]}}, {"charge": "0", "unpaired_electrons": 0, "lowest_of_the_charges_tried_at_fermi_levels": "above 0.47 eV and below 3.51 eV", "formation_energy_in_r2scan_ev": 1.06, "bonds_of_the_added_Ce": "O at 2.10, O at 2.13, O at 2.23, O at 2.24, O at 2.25, O at 2.38 Å", "unpaired_electrons_tried_in_either_method": [0], "starts": {"HSE06": 2, "r²SCAN": 8}, "largest_force_ev_per_angstrom": 0.022, "relaxed_positions_of_atoms_that_moved_over_0.15_angstrom": {"O57": [7.71, 9.13, 5.5], "O66": [4.04, 9.69, 5.09]}}, {"charge": "−1", "unpaired_electrons": 1, "carriers": "on or beside the defect", "lowest_of_the_charges_tried_at_fermi_levels": "above 3.51 eV", "formation_energy_in_r2scan_ev": 4.12, "correction_included_in_hse06_ev": 0.07, "bonds_of_the_added_Ce": "O at 2.21, O at 2.27, O at 2.34, O at 2.38, O at 2.41, O at 2.47 Å", "atoms_with_most_spin": [{"atom": "Ce110", "spin": 0.99}], "unpaired_electrons_tried_in_either_method": [1], "starts": {"HSE06": 1, "r²SCAN": 8}, "largest_force_ev_per_angstrom": 0.022, "relaxed_positions_of_atoms_that_moved_over_0.15_angstrom": {"Hf18": [5.65, 7.88, 9.36], "La20": [-0.01, 8.08, 8.94], "O40": [1.19, 7.62, 7.02], "O51": [10.82, 8.9, 6.67], "O57": [7.87, 9.1, 5.47], "O58": [4.81, 6.37, 6.1], "O66": [3.92, 9.71, 5.04], "O84": [5.86, 3.78, 6.37], "O85": [4.57, 8.79, 7.93], "O88": [5.76, 7.72, 3.73], "O89": [1.72, 9.77, 11.35], "O91": [0.03, 10.49, 1.49], "O100": [5.84, 5.55, 1.73], "O101": [0.63, 7.3, 11.12], "O106": [2.68, 7.99, 9.56], "Ce110": [5.63, 8.63, 5.93]}}]}